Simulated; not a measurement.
{"formula": "K2LaUS4", "space_group": "P2/m", "property": "effective masses", "method": {"name": "r²SCAN+rVV10 without spin–orbit coupling or phonons, as the bare bands' conductivity masses, averaged over each edge's carriers at 300 K", "program": "The DFT code and BoltzTraP2 26.3.1", "known_error": "Our tests don't cover masses that fail their checks, or that are from a gap under 0.1 eV."}, "notes": ["Values are capped at 50 mₑ. A heavier mass is only rough, and the interpolation's noise can make it far too light.", "In reality an actinide's 5f bands are much changed by spin–orbit coupling and by correlation, which are left out, so the figures for any edge that is made of them are only a rough guide.", "The remaining notes are on the crystal's structure and ground state.", "A partly filled 5f shell has several states in r²SCAN, and a calculation can end in one that is up to 0.1 eV per atom above the lowest, with another gap and another ranking of the magnetic orders.", "The ground state's moments on uranium are the spins alone, without the orbital moments that spin–orbit coupling brings. The real moments on uranium, and their order, may be quite different, or they may vanish.", "r²SCAN puts the filled 5f levels of uranium too high and the empty ones too low, so the real gap may be much wider than r²SCAN's.", "r²SCAN+rVV10 can choose the wrong magnetic order, or give one to a crystal that really has none."], "caution": "Some of these results are doubtful; see the notes after them.", "structure": {"cell": {"a": 7.292, "b": 4.208, "c": 7.665, "beta": 108.54}, "sites": [["K", "1a", 0, 0, 0], ["K", "1e", 0.5, 0.5, 0], ["La", "1f", 0, 0.5, 0.5], ["U", "1g", 0.5, 0, 0.5], ["S", "2m", 0.2435, 0, 0.7122], ["S", "2n", 0.2704, 0.5, 0.2913]], "relaxed_in": "r²SCAN+rVV10", "starting_structure": "a calculated one from the Alexandria database"}, "values": {"electron_mass_mₑ": null, "hole_mass_mₑ": null}, "ground_state": {"method": "r²SCAN+rVV10", "program": "dft", "energy_above_hull_meV_per_atom": 5, "magnetic_order": "ferromagnetic", "kind_of_order_is_decided_in_this_method": false}, "notes_on_the_results": {"notes": ["Carrier masses, by BoltzTraP2 on the DFT code's bands in r²SCAN+rVV10 without spin–orbit coupling, whose gap is 0.05 eV. They are averaged over the carriers in all of a band edge's valleys at 300 K, with one relaxation time. Below, k is in the reciprocal axes of the conventional cell. The figures in these notes are only a guide, and aren't given as values.", "Electrons, whose edge lies at the zone-boundary point k = (0.5, 0.5, −0.5): 0.32 mₑ along b, 0.50 at 8° from the normal to the bc plane and 0.78 at 8° from c, with a harmonic mean of 0.47. Their density-of-states mass, that of one band with both spins which would hold as many carriers as all their valleys do, is 0.38 mₑ. At the edge's own wavevector, the next band of its spin lies 0.10 eV higher. Among the states within 0.1 eV of the edge, that vertical distance falls to about 0.04 eV. The other spin's edge lies about 0.26 eV higher.", "Holes, whose edge lies at Γ: 0.48 mₑ along b, 14.2 at 2° from a and 180 at 2° from the normal to the ab plane, with a harmonic mean of 1.39. Their density-of-states mass, that of one band with both spins which would hold as many carriers as all their valleys do, is 2.56 mₑ. At the edge's own wavevector, the next band of its spin lies 0.19 eV lower. Among the states within 0.1 eV of the edge, that vertical distance falls to about 0.10 eV. The other spin's edge lies about 2.76 eV lower.", "With a gap under 0.1 eV the masses are unsure, since a slight error in the levels could close it, or change a light mass greatly.", "The remaining notes are on the crystal's structure and ground state.", "The magnetic order is undecided, since the lowest states are too close to rank with confidence."]}, "run_times": {"this_property": ["r²SCAN+rVV10 single point with band energies, 5 runs (8 atoms, 448 k-points, spin-polarised): from 35 s (bands at 72 k-points) to 61 s (bands at 276 k-points) on 16 vCPUs (Intel Xeon), summing to 3.9 min.", "BoltzTraP2, band interpolation and Boltzmann transport (8 atoms, 7 bands, 568 irreducible k-points): 7 s on 4 vCPUs (Intel Xeon).", "Together these used 63 vCPU-minutes."]}}